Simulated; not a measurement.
{"material": "amorphous SiO₂/largely crystalline HfO₂ with an oxide layer of 75% Al and 25% W", "family": "dipole layers between amorphous silica and largely crystalline hafnia", "design": {"dopant": "W", "codopant": "Al", "share": 75}, "added_cations_1e14_per_cm2": {"Al": 5.44, "W": 1.81}, "method": "Learned potentials made this structure. NEP89 quenched the two films, and PET-MAD relaxed them, and then, with every mass set to 25 u, melted the middle of the stack at 5000 K, held it at 3200 K for 4.5 ps, cooled it to 1400 K in 9 ps and then to 100 K, and relaxed it. r²SCAN at 500 eV (PAW, Γ point, dipole correction) then relaxed it for up to 12 steps, towards 0.12 eV/Å. Atoms tagged 0 stayed where the potentials put them, and those tagged 2 moved as one body. The undoped stacks' and crystalline oxides' values were calculated beforehand in the DFT code, with the same PAW files. A threshold shift is the vacuum step of a blank, which is the same stack with a layer of HfO₂, less this stack's.", "check_against_measurements": "This method missed its check: for six elements, differences between mean shifts were 0.32 V off, where 0.25 was allowed and predicting no change gives 0.44. That supports a large change's direction, and not its size. The other quantities are unchecked. Measured with Al alone, in other stacks: +40 mV for each 10¹⁴/cm² (Suarez-Segovia et al., IEEE Electron Device Letters), and +0.12 V for 0.56 nm of its oxide (Zheng et al., IEEE Transactions on Electron Devices, 2022). No measured shift was compared for W.", "limits": "There is no silicon channel, gate metal or fixed charge, and the layer was put at the interface by hand. The potentials have no explicit long-range electrostatics. PET-MAD's energies favour large dipoles more than r²SCAN's do, so it probably exaggerates differences between layers. The slab's free faces can set its gap. The melt's height is fixed by an assumed volume for each oxide, which the added thickness mostly repeats.", "note": "This is one small glass. Its step scatters from glass to glass by 0.6 to 1.2 V, depending on the layer, so only the mean of many is a prediction. A state's shares are as the DFT code divides it among the atoms, and another division would give other shares.", "zero_of_the_shifts": "The blank only adds HfO₂ to HfO₂, which should shift nothing, yet its vacuum step lies 0.26 ± 0.05 V from that of the stack with no layer, for an unknown cause. So the zero of these shifts is unsure by about that much, and those from the blank were mostly more negative than the measured ones.", "threshold_shift_of_all_cells_V": {"mean": 0.065, "standard_error": 0.077, "cells": 125, "mean_from_the_stack_with_no_layer": 0.329}, "r2SCAN": {"vacuum_step_hafnia_less_silica_eV": -1.121, "slab_gap_eV": 2.96, "highest_filled_state_shares": {"O": 0.96, "Si": 0.0, "Hf": 0.03, "Al": 0.0, "W": 0.01}, "lowest_empty_state_shares": {"O": 0.39, "Si": 0.01, "Hf": 0.02, "Al": 0.0, "W": 0.58}, "threshold_shift_V": -0.523, "largest_force_left_eV_per_angstrom": 0.094, "dopants": {"Al": {"effective_coordination_number": 4.13, "oxygen_bond_angstrom": 1.786, "share_of_its_oxygens_on_Si": 0.29, "share_of_its_oxygens_on_Hf": 0.47}, "W": {"effective_coordination_number": 5.01, "oxygen_bond_angstrom": 1.878, "share_of_its_oxygens_on_Si": 0.1, "share_of_its_oxygens_on_Hf": 0.7}}, "Si_O_Si_bridges": 45, "oxygens_on_one_Si": 6, "O_O_bonds": 0}, "structure_from_the_learned_potentials": {"cell_angstrom": [10.5, 10.5, 29.0], "elements": "O O O O O O Si Si Si O O O Si O Si Si Si Si O O O O O Si O O O Si O O Si O O O Si O O O Si O O Si O O O O O Si Si O Si O O O O O Si O O Si O Si O Si Si Si O O Si O O O O Hf Hf O Hf Hf O O Hf O O O Hf O O O O O O O Hf O Hf O O O O O Hf Hf O O O Hf Hf Hf O Hf O Hf O O O Hf O Hf O O O O O Hf O O O O O Hf O O Hf O Hf O O O Hf O O Hf Hf O Al O O W O Al O Al O O W O O O O O Al O O O Al O Al", "tags": "11001100000011010001100001110101101101101100000100001011100001010101011112222112122221212122212121222122211211112112121221211112221211111111221211111111111111111111111", "positions_angstrom": [[10.355, 5.554, 12.559], [3.01, 5.67, 10.776], [2.245, 6.961, 5.96], [9.739, 0.756, 5.173], [0.666, 1.617, 11.031], [7.026, 10.146, 10.346], [4.377, 3.445, 6.741], [8.325, 4.834, 6.522], [2.793, 5.748, 6.888], [3.972, 4.904, 6.109], [1.731, 2.239, 8.811], [9.006, 8.667, 5.501], [3.734, 10.471, 11.827], [2.1, 10.219, 11.801], [6.05, 4.673, 8.749], [8.01, 0.268, 11.522], [5.438, 9.182, 6.577], [8.047, 7.608, 6.298], [8.058, 1.578, 6.944], [2.903, 3.098, 11.09], [3.731, 7.864, 10.586], [2.16, 9.079, 7.71], [0.265, 2.458, 6.75], [9.608, 6.411, 8.532], [4.755, 3.789, 8.301], [7.004, 3.772, 9.67], [1.274, 7.546, 11.894], [0.65, 0.015, 11.068], [3.973, 8.956, 5.902], [8.352, 4.258, 11.746], [6.451, 1.424, 6.822], [7.734, 1.85, 11.421], [3.76, 3.784, 13.598], [10.213, 9.863, 7.38], [9.743, 4.931, 11.209], [0.4, 4.031, 10.472], [1.187, 9.284, 5.303], [5.493, 5.981, 9.535], [4.092, 2.932, 12.19], [9.506, 5.06, 7.634], [9.377, 6.065, 10.088], [0.128, 7.09, 13.031], [5.422, 9.258, 8.22], [1.712, 4.614, 7.36], [3.032, 2.526, 6.627], [6.487, 8.022, 6.171], [5.645, 2.652, 6.109], [3.95, 6.49, 9.678], [9.346, 2.083, 6.084], [3.34, 6.514, 8.201], [2.411, 8.58, 6.174], [6.914, 4.845, 7.368], [7.68, 10.382, 13.112], [8.411, 7.38, 7.907], [0.7, 9.6, 9.765], [9.571, 10.308, 11.494], [1.474, 2.812, 10.344], [0.404, 7.352, 8.304], [8.251, 6.157, 5.584], [1.647, 2.975, 7.382], [6.047, 0.08, 6.018], [2.789, 7.034, 11.693], [5.942, 1.275, 8.354], [7.137, 3.326, 11.208], [10.173, 9.781, 5.759], [5.71, 10.446, 9.34], [8.738, 3.546, 5.6], [4.43, 0.136, 10.335], [0.667, 8.96, 8.324], [5.606, 3.43, 11.81], [9.264, 7.92, 13.035], [4.42, 9.375, 12.748], [3.692, 4.204, 18.172], [1.97, 4.423, 22.295], [8.967, 4.417, 22.301], [0.218, 0.282, 22.003], [0.224, 7.007, 23.396], [7.072, 8.092, 19.704], [3.431, 9.226, 18.011], [7.222, 5.532, 22.016], [8.835, 0.26, 18.704], [7.222, 0.283, 22.01], [5.473, 5.863, 23.827], [0.203, 3.004, 21.812], [3.72, 1.754, 23.396], [7.271, 4.633, 18.173], [1.968, 0.614, 23.813], [5.485, 3.802, 20.029], [5.467, 3.051, 23.78], [1.797, 1.68, 19.802], [1.979, 8.307, 23.759], [3.738, 8.256, 21.807], [0.215, 1.755, 23.395], [1.646, 3.192, 15.356], [3.728, 7.009, 23.395], [0.839, 3.841, 17.97], [8.974, 8.304, 23.773], [5.563, 9.627, 16.445], [1.974, 5.867, 23.819], [1.962, 3.053, 23.762], [5.474, 9.668, 22.291], [0.106, 8.017, 19.582], [8.97, 0.609, 23.821], [3.723, 0.283, 22.001], [5.478, 8.305, 23.771], [7.414, 3.087, 19.648], [5.571, 1.028, 16.984], [5.473, 4.418, 22.304], [5.424, 9.275, 20.159], [3.564, 2.878, 19.691], [0.366, 6.635, 17.921], [5.39, 5.464, 18.154], [5.465, 0.608, 23.818], [6.806, 1.522, 15.572], [1.908, 6.92, 19.89], [7.218, 1.755, 23.403], [6.962, 1.492, 18.438], [8.969, 9.668, 22.294], [2.553, 5.409, 15.9], [8.977, 5.861, 23.825], [3.728, 3.004, 21.814], [0.162, 9.715, 18.412], [3.726, 5.531, 22.011], [2.11, 0.208, 18.441], [9.719, 1.979, 17.914], [5.533, 6.676, 19.8], [9.081, 4.214, 20.099], [8.961, 3.052, 23.778], [7.216, 3.002, 21.818], [1.972, 9.673, 22.287], [8.892, 9.366, 20.235], [0.22, 5.529, 22.01], [3.676, 8.077, 19.74], [1.958, 4.242, 20.159], [0.135, 2.891, 19.672], [8.789, 6.959, 19.32], [4.018, 1.329, 18.512], [8.941, 1.634, 20.173], [2.003, 5.513, 18.384], [5.954, 7.319, 17.299], [0.218, 8.254, 21.81], [7.226, 7.009, 23.402], [9.035, 5.724, 17.532], [7.228, 8.253, 21.812], [7.196, 8.437, 16.484], [3.726, 7.973, 15.345], [1.38, 1.256, 16.927], [3.588, 3.826, 15.423], [5.021, 4.712, 16.024], [8.1, 0.688, 14.819], [4.067, 1.383, 12.589], [2.509, 6.803, 14.823], [6.42, 7.918, 14.218], [7.584, 9.267, 18.076], [0.162, 2.623, 16.281], [8.216, 9.513, 15.396], [2.083, 9.439, 20.174], [3.645, 6.777, 17.986], [0.892, 7.152, 14.439], [9.603, 4.144, 16.252], [4.441, 8.255, 16.921], [9.629, 1.596, 15.147], [3.477, 6.848, 13.193], [8.323, 7.012, 16.388], [4.745, 8.127, 13.857], [4.089, 2.208, 15.994], [7.942, 8.671, 13.834]]}, "structure_after_r2SCAN": {"cell_angstrom": [10.5, 10.5, 29.0], "elements": "O O O O O O Si Si Si O O O Si O Si Si Si Si O O O O O Si O O O Si O O Si O O O Si O O O Si O O Si O O O O O Si Si O Si O O O O O Si O O Si O Si O Si Si Si O O Si O O O O Hf Hf O Hf Hf O O Hf O O O Hf O O O O O O O Hf O Hf O O O O O Hf Hf O O O Hf Hf Hf O Hf O Hf O O O Hf O Hf O O O O O Hf O O O O O Hf O O Hf O Hf O O O Hf O O Hf Hf O Al O O W O Al O Al O O W O O O O O Al O O O Al O Al", "tags": "11001100000011010001100001110101101101101100000100001011100001010101011112222112122221212122212121222122211211112112121221211112221211111111221211111111111111111111111", "positions_angstrom": [[10.392, 5.461, 12.514], [2.956, 5.616, 10.659], [2.245, 6.961, 5.96], [9.739, 0.756, 5.173], [0.715, 1.606, 11.059], [7.09, 10.091, 10.213], [4.377, 3.445, 6.741], [8.325, 4.834, 6.522], [2.793, 5.748, 6.888], [3.972, 4.904, 6.109], [1.731, 2.239, 8.811], [9.006, 8.667, 5.501], [3.751, 10.412, 11.828], [2.118, 10.164, 11.782], [6.05, 4.673, 8.749], [8.016, 0.202, 11.427], [5.438, 9.182, 6.577], [8.047, 7.608, 6.298], [8.058, 1.578, 6.944], [2.938, 3.066, 11.052], [3.704, 7.825, 10.556], [2.16, 9.079, 7.71], [0.265, 2.458, 6.75], [9.608, 6.411, 8.532], [4.755, 3.789, 8.301], [6.992, 3.75, 9.66], [1.192, 7.495, 11.737], [0.675, 0.008, 11.07], [3.973, 8.956, 5.902], [8.364, 4.184, 11.718], [6.451, 1.424, 6.822], [7.697, 1.778, 11.377], [3.696, 3.724, 13.542], [10.213, 9.863, 7.38], [9.742, 4.864, 11.17], [0.401, 3.992, 10.419], [1.187, 9.284, 5.303], [5.509, 5.981, 9.543], [4.098, 2.875, 12.173], [9.506, 5.06, 7.634], [9.369, 6.029, 10.08], [0.082, 7.029, 12.902], [5.422, 9.258, 8.22], [1.712, 4.614, 7.36], [3.032, 2.526, 6.627], [6.487, 8.022, 6.171], [5.645, 2.652, 6.109], [3.96, 6.465, 9.656], [9.346, 2.083, 6.084], [3.34, 6.514, 8.201], [2.411, 8.58, 6.174], [6.914, 4.845, 7.368], [7.584, 10.192, 12.936], [8.411, 7.38, 7.907], [0.698, 9.619, 9.749], [9.594, 10.314, 11.485], [1.497, 2.796, 10.339], [0.404, 7.352, 8.304], [8.251, 6.157, 5.584], [1.647, 2.975, 7.382], [6.047, 0.08, 6.018], [2.7, 6.968, 11.575], [5.942, 1.275, 8.354], [7.133, 3.271, 11.189], [10.173, 9.781, 5.759], [5.728, 10.436, 9.319], [8.738, 3.546, 5.6], [4.483, 0.098, 10.353], [0.667, 8.96, 8.324], [5.613, 3.378, 11.808], [9.188, 7.788, 12.809], [4.397, 9.298, 12.75], [3.493, 3.818, 17.744], [1.798, 4.082, 21.968], [8.796, 4.075, 21.975], [0.047, -0.06, 21.677], [0.052, 6.665, 23.07], [6.876, 7.771, 19.338], [3.284, 8.891, 17.733], [7.05, 5.19, 21.69], [8.717, -0.052, 18.406], [7.05, -0.059, 21.684], [5.301, 5.521, 23.501], [0.031, 2.662, 21.486], [3.548, 1.412, 23.07], [7.121, 4.309, 17.879], [1.797, 0.272, 23.487], [5.292, 3.502, 19.652], [5.295, 2.71, 23.454], [1.633, 1.344, 19.478], [1.807, 7.965, 23.433], [3.566, 7.914, 21.481], [0.043, 1.413, 23.069], [1.596, 2.94, 15.158], [3.557, 6.667, 23.069], [0.71, 3.505, 17.662], [8.802, 7.962, 23.447], [5.466, 9.302, 16.162], [1.803, 5.525, 23.493], [1.79, 2.712, 23.436], [5.302, 9.327, 21.965], [-0.083, 7.681, 19.261], [8.798, 0.267, 23.494], [3.551, -0.059, 21.675], [5.307, 7.963, 23.444], [7.272, 2.76, 19.344], [5.461, 0.7, 16.726], [5.301, 4.076, 21.977], [5.25, 8.956, 19.822], [3.371, 2.537, 19.355], [0.171, 6.302, 17.6], [5.236, 5.105, 17.994], [5.293, 0.267, 23.492], [6.741, 1.247, 15.384], [1.72, 6.592, 19.552], [7.046, 1.413, 23.077], [6.802, 1.17, 18.184], [8.798, 9.326, 21.968], [2.36, 5.222, 15.736], [8.805, 5.52, 23.498], [3.556, 2.662, 21.488], [0.016, 9.375, 18.092], [3.554, 5.189, 21.685], [1.95, -0.138, 18.136], [9.558, 1.686, 17.601], [5.352, 6.322, 19.62], [8.93, 3.891, 19.776], [8.789, 2.71, 23.452], [7.044, 2.66, 21.492], [1.8, 9.331, 21.961], [8.74, 9.03, 19.911], [0.048, 5.188, 21.684], [3.5, 7.732, 19.46], [1.816, 3.916, 19.823], [-0.024, 2.571, 19.355], [8.599, 6.633, 18.981], [3.866, 0.995, 18.204], [8.797, 1.317, 19.874], [1.824, 5.217, 18.024], [5.915, 7.091, 17.274], [0.046, 7.912, 21.484], [7.054, 6.667, 23.076], [8.834, 5.422, 17.188], [7.056, 7.911, 21.486], [7.087, 8.167, 16.197], [3.686, 7.673, 15.201], [1.226, 0.938, 16.642], [3.513, 3.647, 15.373], [4.935, 4.626, 15.844], [8.038, 0.453, 14.616], [4.073, 1.328, 12.579], [2.406, 6.614, 14.666], [6.355, 7.683, 14.046], [7.47, 9.006, 17.765], [0.075, 2.354, 15.996], [8.156, 9.276, 15.178], [1.903, 9.102, 19.864], [3.556, 6.431, 17.753], [0.838, 7.159, 14.304], [9.479, 3.855, 15.948], [4.393, 7.942, 16.754], [9.572, 1.343, 14.818], [3.376, 6.726, 13.049], [8.154, 6.718, 16.038], [4.675, 7.95, 13.742], [4.114, 2.012, 15.747], [7.847, 8.472, 13.617]]}, "run_times": ["melt and quench of 2 cells with the learned potential PET-MAD, 64 runs (167 atoms): 2,477 to 5,431 s each on 4 vCPUs (AMD EPYC, Intel Xeon).", "r²SCAN relaxation, 128 runs (167 atoms): 90 to 1,024 s each on 16 vCPUs (AMD EPYC, Intel Xeon).", "HSE06 single point, 4 runs (167 atoms): 403 to 511 s each on 16 vCPUs (AMD EPYC)."]}